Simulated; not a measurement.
{"formula": "Ba2Mg4Zn3Ga", "space_group": "P-4m2", "property": "magnetic moments under pressure", "method": {"name": "r²SCAN, from cells of slightly less and more volume with the shape and atoms relaxed, at 0 K", "program": "dft", "known_error": "In our tests of r²SCAN on three strongly magnetic metals, the net moment's fall with pressure was within 12% of the measured one in two of them, but three times too small in YFe₂, and in 29 crystals whose d ln m/d ln V was 1 or more, another meta-GGA found no magnetic order in half, and typically differed by a factor of two in the rest."}, "notes": ["The remaining notes are on the crystal's structure and ground state.", "r²SCAN can give a metal moments that are too large, or that the real one lacks, and can choose the wrong order."], "caution": "Some of these results are doubtful; see the notes after them.", "values": {"log_moment_slope_with_log_volume": -0.85, "hydrostatic_bulk_modulus_GPa": 33.7}, "structure": {"cell": {"a": 4.905, "c": 10.939}, "sites": [["Ba", "2g", 0, 0.5, 0.2632], ["Mg", "1a", 0, 0, 0], ["Mg", "1b", 0.5, 0.5, 0], ["Mg", "2g", 0, 0.5, 0.6243], ["Zn", "1c", 0.5, 0.5, 0.5], ["Zn", "2g", 0, 0.5, 0.8784], ["Ga", "1d", 0, 0, 0.5]], "relaxed_in": "r²SCAN", "starting_structure": "a calculated one from the Alexandria database"}, "ground_state": {"method": "r²SCAN", "program": "dft", "energy_above_hull_meV_per_atom": 83, "magnetic_order": "ferromagnetic", "kind_of_order_is_decided_in_this_method": false}, "notes_on_the_results": {"notes": ["With 2% less and more volume (steps of 0.02 in ln V), and the shape and atoms relaxed, in the same magnetic order, the pressure changes by +0.70 and −0.65 GPa, which is a bulk modulus of 33.7 GPa. Each 1% of volume changes a by 0.32% and c by 0.37%.", "The integral of the spin density's size, which is 0.11 μB per atom, changes by +1.66% when squeezed and by −1.75% when stretched, so d ln m/d ln V is −0.85. The net moment changes by +0.023 and −0.024 μB per formula unit.", "Its elastic constants didn't settle whether the structure is mechanically stable, and these results are for it with its symmetry kept.", "The remaining notes are on the crystal's structure and ground state.", "The magnetic order is undecided, since no order with opposed spins was tried."]}, "run_times": {"this_property": ["r²SCAN relaxation in a fixed cell, 5 runs (10 atoms, 384 k-points, spin-polarised): from 50 s (1 step) to 85 s (4 steps) on 16 vCPUs, summing to 5.9 min."]}}